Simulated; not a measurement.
{"formula": "AcAlTeO6", "space_group": "P-31c", "property": "band gap", "method": {"name": "HSE06, without phonons or spin–orbit coupling, but for the values that name the coupling", "program": "dft", "known_error": "In our tests on crystals other than halides to which it gave 4 to 6 eV, HSE06 missed 14 measured band gaps by 0.4 eV on average, nearly always too narrow, and 28 edges of absorption by as much, either way."}, "notes": ["HSE06's band edges were sought on its k-mesh, at points where the ground state's bands lie at or near their edges, and where its own levels pointed to a narrower gap. So a place that symmetry doesn't fix is usually taken from those bands, and is only rough.", "The change that spin–orbit coupling makes to the gap is from HSE06 made self-consistent with it.", "Coordinates of k are in the reciprocal axes of the conventional cell."], "structure": {"cell": {"a": 5.098, "c": 10.836}, "sites": [["Al", "2c", "1/3", "2/3", 0.25], ["Ac", "2b", 0, 0, 0], ["Te", "2d", "2/3", "1/3", 0.25], ["O", "12i", 0.0015, 0.3828, 0.1504]], "relaxed_in": "r²SCAN", "starting_structure": "a calculated one from the Alexandria database"}, "values": {"band_gap_eV": 5.31, "gap_type": "indirect", "valence_top_at": "near k = (0.25, 0, 0)", "conduction_bottom_at": "Γ", "least_direct_gap_eV": 5.53, "least_direct_gap_at": "Γ", "band_gap_with_spin_orbit_eV": 5.27, "least_direct_gap_with_spin_orbit_eV": 5.42}, "ground_state": {"method": "r²SCAN", "program": "dft", "energy_above_hull_meV_per_atom": 0, "band_gap_eV": 4.22, "band_gap_with_spin_orbit_eV": 4.19, "magnetic_order": "none"}, "run_times": {"this_property": ["HSE06 single point (18 atoms, 32 k-points): 37 s on 16 vCPUs (Intel Xeon).", "HSE06+SOC single point (18 atoms, 32 k-points): 5.4 min on 32 vCPUs (Intel Xeon).", "Together these used 3.1 vCPU-hours."]}}